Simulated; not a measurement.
{"formula": "Fe7Ga", "space_group": "I4/mmm", "property": "electric field gradients and quadrupole couplings", "method": {"name": "r²SCAN", "program": "dft", "known_error": "In our tests on 74 crystals, none a known magnet or with a U, 83 quadrupole couplings lay typically 10% from the measured ones, but small ones can be far off, and in four salts with nearly degenerate d orbitals Fe's Mössbauer splittings were mostly 1.6 to 3 times too large."}, "notes": ["The gradients are for atoms at rest. Vzz is the tensor's principal value of largest size. A coupling is the size of eQVzz/h, for the isotope's tabulated quadrupole moment Q (Stone, IAEA, INDC(NDS)-0833, 2021). A site's number counts its element's sites in the structure's order.", "The gradients are those of the magnetic state, whose order, uneven filling of the orbitals or slight distortion can give a site a gradient or an asymmetry that the structure's symmetry forbids. Where it makes a site's atoms differ, the largest is given. An NQR line leaves out the hyperfine field of that order, which would split it.", "The remaining notes are on the crystal's structure and ground state.", "r²SCAN puts the magnetic metals Cr, Fe and Co too low in energy beside many of their compounds, so one that has been made can seem unstable, most of all where that element is among its competing phases.", "r²SCAN can give a metal moments that are too large, or that the real one lacks, and can choose the wrong order."], "caution": "Some of these results are doubtful; see the notes after them.", "structure": {"cell": {"a": 4.062, "c": 11.517}, "sites": [["Fe", "2a", 0, 0, 0], ["Fe", "4e", 0, 0, 0.2511], ["Fe", "8g", 0, 0.5, 0.1282], ["Ga", "2b", 0, 0, 0.5]], "relaxed_in": "r²SCAN", "starting_structure": "a calculated one from the Alexandria database"}, "values": {"sites": {"Fe1": {"Vzz_1e21_V_per_m2": -3.16, "asymmetry": 0.0}, "Fe2": {"Vzz_1e21_V_per_m2": 1.47, "asymmetry": 0.0}, "Fe3": {"Vzz_1e21_V_per_m2": -2.22, "asymmetry": 0.75}, "Ga": {"Vzz_1e21_V_per_m2": 0.73, "asymmetry": 0.0, "Vzz_axis": "along c", "isotope": "69Ga", "quadrupole_coupling_size_MHz": 3.03, "highest_NQR_line_MHz": 1.52}}}, "ground_state": {"method": "r²SCAN", "program": "dft", "energy_above_hull_meV_per_atom": 3, "magnetic_order": "ferromagnetic"}, "notes_on_the_results": {"notes": ["By Löwdin's projections, Ga's p orbital along the axis of Vzz holds 0.99 electrons, and the two across it 1.02 each on average. These counts move charge from anions to cations, so they compare only between sites with like neighbours, and to about 0.03 electron. In our tests an imbalance of under 0.2 electron followed the gradient poorly.", "At Fe1, Fe2 and Fe3, a coarser mesh of k-points may change the gradient by up to a quarter, or by 0.04 × 10²¹ V/m² where it is small."]}, "run_times": {"this_property": ["r²SCAN single point with electric field gradients, 2 runs (8 atoms, spin-polarised): 29 s (1,944 k-points) and 44 s (4,000 k-points) on 16 vCPUs (AMD EPYC).", "r²SCAN single point (8 atoms, 864 k-points, spin-polarised): 41 s on 4 vCPUs (AMD EPYC).", "Together these used 22 vCPU-minutes."]}}